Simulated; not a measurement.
{"material": "amorphous Si₈₁Zr₁₉ oxide", "nominal_atomic_percent": {"O": 66.67, "Si": 27.0, "Zr": 6.33}, "how_its_cells_were_made": "The learned potential PET-MAD-S 1.6 cooled 6 melts of about 100 atoms (starting temperature 4100 to 4500 K) at 90 to 99 K/ps, with its pressure corrected to DFT's, to 45% of their starting temperature, and then to 300 K in a few ps. VASP, in r²SCAN+rVV10 without spin, then relaxed each glass's atoms and volume at 0 K. Springs kept the hot anions from pairing. So fast a quench leaves more disorder than a real glass has, and the composition may really crystallise or unmix.", "cell": "Number 3 of 6. One cell's values scatter about the glass's.", "atoms_in_the_cell": {"O": 66, "Si": 27, "Zr": 6}, "structure": {"method": "A learned potential's quench, last relaxed in r²SCAN+rVV10 by our DFT code.", "cubic_cell_side_angstrom": 11.276, "positions_angstrom": {"O": [[4.88, 4.61, 11.15], [4.94, 4.38, 2.57], [9.61, 0.61, 10.25], [0.07, 8.72, 10.68], [5.63, 6.69, 4.09], [2.65, 10.94, 4.97], [8.06, 0.96, 1.11], [5.01, 1.7, 3.7], [4.77, 10.99, 1.95], [11.1, 2.6, 8.35], [6.35, 9.2, 4.25], [1.28, 10.11, 2.9], [5.04, 2.21, 9.25], [5.23, 9.62, 11.01], [6.23, 4.48, 5.39], [8.75, 7.31, 7.92], [3.75, 8.6, 4.22], [2.61, 2.15, 7.93], [8.69, 9.38, 5.57], [0.57, 11.04, 9.02], [1.71, 3.79, 9.68], [0.47, 1.06, 4.11], [7.71, 6.52, 5.74], [1.75, 6.63, 10.41], [4.61, 9.53, 6.41], [11.15, 7.56, 1.8], [7.14, 9.89, 1.52], [2.67, 1.11, 2.75], [7.52, 2.46, 10.29], [9.73, 5.47, 2.8], [7.49, 8.55, 10.32], [0.04, 8.92, 5.2], [0.11, 7.59, 8.45], [1.28, 4.17, 7.02], [9.24, 4.71, 7.19], [10.09, 6.96, 5.88], [5.28, 6.75, 6.65], [9.5, 7.02, 10.25], [6.27, 4.46, 8.96], [7.01, 6.05, 10.86], [6.8, 10.97, 6.1], [4.85, 6.69, 9.42], [9.62, 0.57, 7.63], [7.38, 2.42, 7.71], [3.21, 0.19, 9.5], [9.81, 2.65, 2.75], [8.47, 7.28, 1.31], [9.76, 10.33, 1.73], [9.28, 7.95, 3.57], [9.64, 9.57, 8.87], [2.68, 6.28, 7.36], [3.43, 4.29, 5.46], [4.69, 0.62, 7.36], [0.39, 3.76, 3.67], [9.94, 2.44, 5.39], [2.72, 4.29, 1.24], [4.43, 2.25, 1.14], [8.04, 11.13, 3.65], [5.89, 9.65, 8.44], [1.45, 6.08, 5.21], [5.12, 8.36, 2.05], [11.07, 4.29, 0.95], [2.41, 8.74, 6.53], [7.13, 11.2, 10.08], [2.3, 9.0, 9.32], [1.64, 10.59, 0.18]], "Si": [[3.86, 1.34, 8.56], [10.81, 2.38, 4.06], [10.21, 11.12, 8.91], [10.55, 4.11, 2.47], [3.28, 9.55, 5.43], [8.12, 1.03, 10.77], [6.48, 9.75, 9.98], [6.2, 6.08, 5.49], [4.28, 3.88, 1.18], [5.23, 8.19, 3.66], [1.32, 3.12, 8.26], [9.72, 7.02, 2.31], [4.24, 1.18, 2.36], [9.78, 7.98, 8.97], [5.72, 5.48, 10.09], [1.89, 10.6, 9.88], [8.29, 10.92, 2.04], [9.81, 8.38, 5.0], [1.74, 0.15, 3.66], [2.29, 5.11, 6.2], [7.49, 10.18, 4.85], [6.55, 2.85, 9.01], [8.9, 6.18, 6.77], [5.54, 9.74, 1.32], [5.61, 10.61, 7.11], [1.12, 7.95, 9.8], [8.09, 7.21, 11.04]], "Zr": [[1.39, 4.85, 11.25], [9.39, 2.56, 7.25], [0.84, 7.51, 6.37], [0.24, 9.53, 1.31], [4.1, 7.62, 7.86], [4.88, 3.57, 4.33]]}}, "density": {"method": "The volume that VASP's r²SCAN+rVV10 gave after the learned potential's quench.", "known_error": "It was 4% from the measured density (root mean square) in 45 oxide glasses and dense films.", "g_per_cm3": 2.74}, "thermal_conductivity": {"method": "Calculated by the harmonic theory of Allen and Feldman, in r²SCAN+rVV10 without spin, by our plane-wave PAW DFT code. That relaxed the cell's atoms again at its volume, to 0.003 eV/Å, and found its force constants by perturbation theory, at 500 eV and Γ. They were interpolated to 4×4×4 wavevectors, with the long-ranged forces of the Born charges. A mode's diffusivity sums its couplings to the others by the heat flux, and we gave that sum's delta function a Gaussian's standard deviation of 1.4 meV, which is four spacings of the lower half of the modes. The modes have Bose–Einstein statistics, and the structure is frozen at every temperature. Anharmonicity, the long free paths of sound waves, any electrons' heat and a film's interfaces are left out.", "known_error": "It usually reads low, and it failed its check on films. For about 55 bulk oxide glasses at room temperature, it gave a median 0.8 of the measured value, and 0.65 to 1.1 for eight in ten. About a quarter of those were measured as diffusivities, which we multiplied by our own heat capacities. For 19 oxide and nitride films the median was 0.8 too, but that range was 0.5 to 1.6, and it predicted the changes between one laboratory's films no better than assuming none. In–Zn and In–Ga–Zn oxides read 0.45 to 0.75, and no oxide of Hf or Zr could be checked. Other temperatures are nearly unchecked, and the cold values can be much lower still, as Si₃N₄'s was at 100 K.", "at_300_k_w_per_m_k": 0.795, "along_x_y_and_z_at_300_k_w_per_m_k": [0.768, 0.763, 0.855], "by_temperature_w_per_m_k": {"100 K": 0.428, "150 K": 0.573, "200 K": 0.671, "250 K": 0.741, "300 K": 0.795, "400 K": 0.872, "500 K": 0.922, "600 K": 0.955}}, "dielectric_response": {"method": "Perturbation theory in r²SCAN+rVV10 by our DFT code, on a shifted 2×2×2 mesh, with the ions' part from the harmonic modes at Γ. One soft mode can dominate that part in a cell.", "known_error": "These weren't themselves checked against measurements. In 356 oxide cells both constants were a median 2% above those of a method in VASP, whose static constant erred by about 25% against measured oxides. That one was 1.6 to 1.8 times too high for five of nine films with much La or Zr, and only 0.4 to 0.6 of the four highest measured constants, those of Nb₂O₅, SrTa₂O₆, LaLuO₃ and a bismuth borate.", "electronic_dielectric_constant": 2.5, "static_dielectric_constant": 5.41, "mean_born_charges_e": {"O": -1.76, "Si": 3.35, "Zr": 4.28}}, "run_times": ["r²SCAN+rVV10 relaxation, perturbation theory with a field and Allen–Feldman sums in our DFT code (99 atoms): 536 s on 16 vCPUs (AMD EPYC)."]}